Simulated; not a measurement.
{"formula": "Tb(SO4)(OH)", "space_group": "P2_1/c", "property": "electric field gradients and quadrupole couplings", "method": {"name": "r²SCAN", "program": "our DFT code", "known_error": "In our tests on 74 crystals, 83 quadrupole couplings of various elements lay typically 10% from the measured ones, and within 25% four times in five, though small ones can be far off."}, "notes": ["The gradients are for atoms at rest. Vzz is the tensor's principal value of largest size. A coupling is the size of eQVzz/h, for the isotope's tabulated quadrupole moment Q (Stone, IAEA, INDC(NDS)-0833, 2021). A site's number counts its element's sites in the structure's order.", "Our tests had no ²H. Where water or a CH₃, NH₃ or NH₄ group turns, a measured coupling is an average, and can be far smaller.", "Any hyperfine field from the 4f moments of Tb is left out.", "The remaining notes are on the crystal's structure and ground state.", "Tb is calculated as trivalent, with its 4f electrons held in the core, so their moment and levels are left out. Its PAW file is pslibrary's, regenerated with an added f projector that was set by agreement with VASP.", "Tb's filled 4f level can really lie above the anions' bands, and narrow the gap greatly.", "The gap in r²SCAN is usually too narrow, unless a real 4f level lies inside it."], "caution": "Some of these results are doubtful; see the notes after them.", "structure": {"cell": {"a": 7.989, "b": 10.945, "c": 11.042, "beta": 132.5}, "sites": [["Tb", "4e", 0.2109, 0.0618, 0.3723], ["Tb", "4e", 0.2777, 0.5758, 0.5895], ["H", "4e", 0.0466, 0.12, 0.8821], ["H", "4e", 0.4493, 0.5874, 0.1431], ["S", "4e", 0.1336, 0.1713, 0.6345], ["S", "4e", 0.4091, 0.691, 0.366], ["O", "4e", 0.0293, 0.5459, 0.6298], ["O", "4e", 0.0482, 0.5953, 0.9027], ["O", "4e", 0.0962, 0.1995, 0.1565], ["O", "4e", 0.125, 0.1721, 0.4973], ["O", "4e", 0.2297, 0.6277, 0.3497], ["O", "4e", 0.3189, 0.7376, 0.206], ["O", "4e", 0.3542, 0.1263, 0.7832], ["O", "4e", 0.4069, 0.1045, 0.0711], ["O", "4e", 0.4854, 0.0126, 0.3566], ["O", "4e", 0.4933, 0.7058, 0.9799]], "relaxed_in": "r²SCAN", "starting_structure": "a measured one from the Crystallography Open Database"}, "values": {"sites": {"Tb1": {"Vzz_1e21_V_per_m2": null}, "Tb2": {"Vzz_1e21_V_per_m2": null}, "H1": {"Vzz_1e21_V_per_m2": 4.24, "asymmetry": 0.0, "isotope": "2H", "quadrupole_coupling_size_MHz": 0.293, "highest_NQR_line_MHz": 0.22}, "H2": {"Vzz_1e21_V_per_m2": 4.08, "asymmetry": 0.02, "isotope": "2H", "quadrupole_coupling_size_MHz": 0.282, "highest_NQR_line_MHz": 0.213}, "S1": {"Vzz_1e21_V_per_m2": 0.89, "asymmetry": 0.62, "isotope": "33S", "quadrupole_coupling_size_MHz": 1.5, "highest_NQR_line_MHz": 0.795}, "S2": {"Vzz_1e21_V_per_m2": -0.71, "asymmetry": 0.34, "isotope": "33S", "quadrupole_coupling_size_MHz": 1.19, "highest_NQR_line_MHz": 0.605}, "O1": {"Vzz_1e21_V_per_m2": 11.4, "asymmetry": 0.06, "Vzz_axis": "towards a neighbouring H", "isotope": "17O", "quadrupole_coupling_size_MHz": 7.08, "highest_NQR_line_MHz": 2.12}, "O2": {"Vzz_1e21_V_per_m2": 14.1, "asymmetry": 0.05, "Vzz_axis": "towards a neighbouring S", "isotope": "17O", "quadrupole_coupling_size_MHz": 8.76, "highest_NQR_line_MHz": 2.63}, "O3": {"Vzz_1e21_V_per_m2": 14.0, "asymmetry": 0.26, "Vzz_axis": "towards a neighbouring S", "isotope": "17O", "quadrupole_coupling_size_MHz": 8.65, "highest_NQR_line_MHz": 2.56}, "O4": {"Vzz_1e21_V_per_m2": 14.0, "asymmetry": 0.13, "Vzz_axis": "along c (towards a neighbouring S)", "isotope": "17O", "quadrupole_coupling_size_MHz": 8.68, "highest_NQR_line_MHz": 2.6}, "O5": {"Vzz_1e21_V_per_m2": 14.2, "asymmetry": 0.25, "Vzz_axis": "towards a neighbouring S", "isotope": "17O", "quadrupole_coupling_size_MHz": 8.77, "highest_NQR_line_MHz": 2.6}, "O6": {"Vzz_1e21_V_per_m2": 13.9, "asymmetry": 0.09, "Vzz_axis": "towards a neighbouring S", "isotope": "17O", "quadrupole_coupling_size_MHz": 8.59, "highest_NQR_line_MHz": 2.57}, "O7": {"Vzz_1e21_V_per_m2": 13.8, "asymmetry": 0.05, "Vzz_axis": "towards a neighbouring S", "isotope": "17O", "quadrupole_coupling_size_MHz": 8.57, "highest_NQR_line_MHz": 2.57}, "O8": {"Vzz_1e21_V_per_m2": 13.9, "asymmetry": 0.09, "Vzz_axis": "towards a neighbouring S", "isotope": "17O", "quadrupole_coupling_size_MHz": 8.61, "highest_NQR_line_MHz": 2.58}, "O9": {"Vzz_1e21_V_per_m2": 11.1, "asymmetry": 0.19, "Vzz_axis": "towards a neighbouring H", "isotope": "17O", "quadrupole_coupling_size_MHz": 6.88, "highest_NQR_line_MHz": 2.05}, "O10": {"Vzz_1e21_V_per_m2": 13.9, "asymmetry": 0.14, "Vzz_axis": "towards a neighbouring S", "isotope": "17O", "quadrupole_coupling_size_MHz": 8.6, "highest_NQR_line_MHz": 2.57}}}, "ground_state": {"method": "r²SCAN", "program": "our DFT code", "energy_above_hull_meV_per_atom": 0, "magnetic_order_without_4f_moments": "none"}, "notes_on_the_results": {"notes": ["In 10²¹ V/m², Vzz comes out as +18.1 (asymmetry 0.84) at Tb1 and +15.4 (asymmetry 0.08) at Tb2. That isn't given as a value, since the 4f electrons are frozen as a round shell, which leaves out their own gradient.", "By Löwdin's projections, O2's p orbital along the axis of Vzz holds 1.44 electrons, and the two across it 1.79 each on average; O4's p orbital along the axis of Vzz holds 1.45 electrons, and the two across it 1.78 each on average; O5's p orbital along the axis of Vzz holds 1.44 electrons, and the two across it 1.79 each on average. These counts move charge from anions to cations, so they compare only between sites with like neighbours, and to about 0.03 electron. In our tests such counts followed large changes of a gradient, but not always those of about 10%.", "Where the asymmetry is near 1, Vzz's sign and axis say little."]}, "run_times": {"this_property": ["Our DFT code, r²SCAN single point with electric field gradients (64 atoms, 60 k-points): 31 s on 16 vCPUs (AMD EPYC).", "Our DFT code, r²SCAN single point (64 atoms, 60 k-points): 45 s on 16 vCPUs (AMD EPYC).", "Together these used 20 vCPU-minutes."]}}